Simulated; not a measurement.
{"step": "SiI2N(CH3)2* → SiIN(CH3)2* + I*", "face": "C54-TiSi₂(111)", "about": "Part of a network of reactions for the thermal atomic layer deposition of TiSi2 on itself. The slab was cut from the crystal at rev-vdW-DF2's lattice (a = 4.805, b = 8.267, c = 8.541 Å), and is 6.9 Å thick, with its lowest 42% of atoms held and Si outermost. In rev-vdW-DF2 it had the lowest surface energy of 26 endings of 9 low-index faces that aren't polar, each in its smallest cell, at chemical potentials midway between those of the film's equilibria with its two neighbouring solids. In rev-vdW-DF2's tests of this slab with Cl, CO and an adatom, a finer k-mesh than the energies' moved an energy of adsorption by up to 0.01 eV (1.1%), a wider cell (where the site was the same) by 0.006 eV (0.5%), and more held layers by 0.04 eV (3.5%), where the percentages are of those energies' mean size. The film is taken to be this form of the crystal, though it may grow in another, or be amorphous.", "method": "Plane-wave PAW DFT in our DFT code. rev-vdW-DF2 made the structures and vibrations, from starts that learned potentials proposed, and r²SCAN+rVV10, optB88-vdW and RPBE are single points on those structures. optB88-vdW is close kin to rev-vdW-DF2, so their agreement shows little, and RPBE has no dispersion, so it binds large fragments too weakly. A star marks what is adsorbed. Each fragment is alone in its cell on a clean face, where a film that grows is crowded and rough. Energies are electronic, with no zero-point energy unless they say so. The slab is Ti24Si48, with its lowest 30 atoms held, in a cell of 1.36 nm² by 25 Å, with a dipole correction. Its k-mesh is 2×2 shifted for structures and 3×3 for energies, which are extrapolated from a Gaussian smearing of 0.2 eV. Each energy had a search for lower electronic states. rev-vdW-DF2's also tested for a magnet, and the other methods have spin only where it found one. Wavenumbers are with the slab held still, so by the reduced mass the stretch of a bond to one of its atoms is too low, by up to about half where that atom is much the lighter. Reactants and products are each at their lowest found, and apart, from runs that aren't among those timed here. Atoms count as bonded within 1.22 times the sum of their covalent radii plus 0.1 Å, and hollows of different stacking aren't told apart.", "search": "The learned potential PET-MAD began 18 scans and 40 guesses with the bonds half made, and refined the lowest, which it also tried at 24 other places. Another learned potential climbed from 32 copies of the lowest tops. DFT tried 3 of the lowest paths, and a lower one may exist. Moves between sites and conformers are taken to be faster than the step. One calculator jumped between all these structures, which is the likely cause of any warning on its trajectory's energy.", "known_errors": ["Against 15 barriers of small molecules on Ru, Rh, Ir and NiAl, derived from measurements (three are those of functionals that match molecular beams, one of them RPBE), the mean absolute error was 0.41 eV (46% of the mean size) in rev-vdW-DF2, 0.50 (55%) in r²SCAN+rVV10, 0.35 (39%) in optB88-vdW and 0.16 (18%) in RPBE. On average rev-vdW-DF2 put the 7 from the gas 0.56 eV (77%) too low, the 5 splittings on the surface 0.29 eV (31%) too low and the 3 recombinations 0.28 eV (22%) too high. In rev-vdW-DF2, 29 differences between them of over 0.2 eV (0.87 on average) were 58% off, and 86% had the right sign. So rev-vdW-DF2 missed our pass mark (0.2 eV and 25%, with differences under 50% off and 85% right in sign). RPBE met it. Trends between faces are barely tested. No measured case had a halogen, a precursor or a large ligand, or was on Mo or a silicide.", "A random 162 steps were searched again on PET-MAD alone, about three times as hard and from another seed. In rev-vdW-DF2 its top was over 0.1 eV lower (about 14% of a typical barrier) in 24, and that much higher in 11. Only 10 of the lower ones were converged saddles that lead to the products, and those were at most 0.5 eV lower.", "As a test of the program alone, VASP made r²SCAN+rVV10 single points on the same structures for 1099 steps of smaller fragments without spin. Its barriers differed from our DFT code's by a mean 0.004 eV (0.6% of their mean size), and by at most 0.03."], "outcome": "The top is a saddle that was converged on DFT's forces, with a negative curvature along its mode. DFT relaxations from its two sides gave the structures before and after it. Those could stop at 0.05 eV/Å, so either may be a shelf and no true minimum.", "top_above_the_reactants_eV": {"rev-vdW-DF2": 0.28, "r²SCAN+rVV10": 0.37, "optB88-vdW": 0.27, "RPBE": 0.31, "range": "0.10 eV, 33% of their mean size (0.10 eV without RPBE)"}, "reaction_energy_eV": {"rev-vdW-DF2": -0.06, "r²SCAN+rVV10": -0.05, "optB88-vdW": 0.0, "RPBE": -0.16, "range": "0.16 eV, of values near zero (0.06 eV without RPBE)", "signs": "too near zero to tell"}, "rates": {"about": "By transition-state theory, at kT/h over the highest in free energy of the top and the two sides, with no tunnelling, diffusion or count of equivalent paths. Where two fragments meet, a constant is per site, and is to be multiplied by both coverages. The adsorbate's atoms vibrate harmonically on a rigid slab, with imaginary modes and those under 50 cm⁻¹ raised to that, which understates the entropy of what is loosely bound.", "°C": [200, 300, 400], "forward": {"rev-vdW-DF2_zero_point_change_to_the_top_eV": -0.02, "rev-vdW-DF2_prefactor_over_the_top_at_300_°C_per_s": "5.4e+12", "log10_rate_constant_per_s": {"rev-vdW-DF2": [10.0, 10.5, 10.8], "r²SCAN+rVV10": [9.0, 9.6, 10.1], "optB88-vdW": [10.1, 10.5, 10.9], "RPBE": [9.6, 10.2, 10.6], "range": [1.1, 0.9, 0.8], "range_without_RPBE": [1.1, 0.9, 0.8]}}, "backward": {"rev-vdW-DF2_zero_point_change_to_the_top_eV": -0.01, "rev-vdW-DF2_prefactor_over_the_top_at_300_°C_per_s": "2.2e+12", "log10_rate_constant_per_s": {"rev-vdW-DF2": [8.8, 9.5, 9.9], "r²SCAN+rVV10": [7.9, 8.7, 9.2], "optB88-vdW": [9.5, 10.0, 10.4], "RPBE": [7.4, 8.3, 8.9], "range": [2.1, 1.7, 1.5], "range_without_RPBE": [1.6, 1.3, 1.2]}}}, "in_rev-vdW-DF2": {"apart": {"SiI2N(CH3)2*": "N to 1 Si; Si to 1 Si and 1 Ti", "SiIN(CH3)2*": "N to 1 Si; Si to 2 Si and 1 Ti", "I*": "I to 1 Si and 1 Ti"}, "along_the_path": {"before": {"eV_against_the_top_on_the_structures_mesh": -0.26, "parting_Si10–I12_Å": 2.57, "bonded": "N to 1 Si; Si to 1 Si and 1 Ti"}, "top": {"eV_against_the_top_on_the_structures_mesh": 0.0, "parting_Si10–I12_Å": 3.18, "bonded": "N to 1 Si; Si to 1 Si and 1 Ti; I to 1 Si"}, "after": {"eV_against_the_top_on_the_structures_mesh": -0.38, "parting_Si10–I12_Å": 4.66, "bonded": "N to 1 Si; Si to 2 Si and 1 Ti; I to 1 Si and 1 Ti"}}, "at_the_top": {"bonds_to_the_slab_Å": {"N5–Si(s)": [2.02], "Si10–Ti(s)": [2.44], "Si10–Si(s)": [2.61], "I12–Si(s)": [2.79]}, "own_bonds_Å": {"C1–N5": 1.48, "N5–C6": 1.48, "N5–Si10": 1.9, "Si10–I11": 2.51}, "bader_charge_e": -0.72, "bader_charges_e": {"C1": 0.28, "N5": -1.49, "C6": 0.28, "Si10": 0.9, "I11": -0.45, "I12": -0.42}, "work_function_eV": {"clean": 4.68, "with_it": 4.41}, "d_band_centre_of_the_bonded_atoms_when_clean_eV": 1.13, "largest_move_of_a_slab_atom_Å": 0.2, "wavenumbers_cm-1": "74i 23 34 39 57 84 97 114 143 184 187 242 260 277 345 374 446 516 873 1007 1066 1097 1136 1207 1383 1409 1419 1426 1438 1447 2919 2926 2994 2996 3012 3036", "structure_Å": "C1 0.00 0.00 2.92; H2 -0.64 -0.89 2.99; H3 -0.58 0.84 2.53; H4 0.38 0.26 3.92; N5 1.14 -0.30 2.02; C6 1.86 -1.51 2.49; H7 2.71 -1.72 1.83; H8 2.22 -1.35 3.51; H9 1.17 -2.37 2.46; Si10 2.22 1.14 1.42; I11 3.91 1.42 3.26; I12 0.49 3.67 2.29; Si(s) 0.55 -0.36 0.09; Ti(s) 2.08 1.43 -1.00; Si(s) 0.91 3.70 -0.47"}}, "run_times": ["a search for a fragment's poses with the learned potential PET-MAD (84 atoms): 739 s on 16 vCPUs (AMD EPYC).", "a search for a step's saddles with the learned potential PET-MAD (84 atoms): 535 s on 16 vCPUs (AMD EPYC).", "rev-vdW-DF2 search for a saddle and its ends in our DFT code, with the learned potential PET-MAD choosing the steps (84 atoms): 743 s on 16 vCPUs (AMD EPYC).", "rev-vdW-DF2 relaxation of a slab in our DFT code (72 atoms): 25 s on 16 vCPUs (AMD EPYC).", "rev-vdW-DF2 single point on a slab in our DFT code, with a search for lower electronic states, 3 runs (72 to 84 atoms): 14 to 357 s each on 16 vCPUs (AMD EPYC).", "r²SCAN+rVV10 single point on a slab in our DFT code, with a search for lower electronic states, 2 runs (72 to 84 atoms): 85 to 171 s each on 16 vCPUs (AMD EPYC).", "optB88-vdW single point on a slab in our DFT code, with a search for lower electronic states, 2 runs (72 to 84 atoms): 27 to 67 s each on 16 vCPUs (AMD EPYC).", "RPBE single point on a slab in our DFT code, with a search for lower electronic states, 2 runs (72 to 84 atoms): 19 to 46 s each on 16 vCPUs (AMD EPYC).", "searches for saddles and their ends with a learned potential, and not DFT (84 atoms): 16 s on one shared H100.", "rev-vdW-DF2 force constants of an adsorbate by finite differences in our DFT code, 2 runs (84 atoms): 590 to 663 s each on 16 vCPUs (AMD EPYC)."]}